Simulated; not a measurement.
{"formula": "Ba3Mg7Zn2", "space_group": "R-3m", "property": "optical response and colour of a metal", "method": {"name": "r²SCAN", "program": "dft", "known_error": "In our tests on 21 metals, its reflectance near 633 nm missed the measured one by 4 percentage points in the median, but by 19 to 28 in copper, TiN and AuAl₂, and in an earlier test by 38 in VN."}, "notes": ["The spectrum is that of independent particles, without local fields or spin–orbit coupling. The free electrons' damping isn't calculated, but taken as 0.1 eV. The transitions between bands are smeared by 0.1 eV, and their lifetimes, which would smooth peaks and dips, are left out.", "A reflectance is a flat surface's at normal incidence, and the colour is that of its mirror reflection in daylight. They and ε are means over polarisations. The film is free-standing and has that mean ε, and the sunlight is AM1.5G. The sphere is far smaller than the wavelength, and a value for a range is a mean over photon energy. The dip is the lowest clear local minimum from 390 to 750 nm, and its place is only rough.", "The lowest plasmon is taken as the first energy at which ε₁ rises through zero with an ε₂ under 2, or under 5 if that zero is sharp. The strongest peak of energy loss can lie far higher. Over 8 eV ε₁ often grazes zero, so the plasmon can be many eV wide, and another zero could have counted. Its energy hasn't been tested against measurement."], "values": {"unscreened_plasma_energy_of_free_electrons_eV": 3.09, "least_unscreened_plasma_energy_over_polarisations_eV": 3.0, "polarisation_of_plasmon_and_onset": "none, as they are those of the mean ε", "lowest_plasmon_eV": 9.23, "interband_onset_eV": null, "reflectance_percent": {"450 nm": 62, "550 nm": 62, "633 nm": 64, "650 nm": 65}, "permittivity_at_633_nm": {"ε1": -9.4, "ε2": 13}, "dip_in_reflectance": {"wavelength_nm": 420, "reflectance_percent": 60}, "interband_ε2": {"0.5 eV": 97, "0.75 eV": 52, "1 eV": 36, "1.25 eV": 24, "1.5 eV": 19, "2 eV": 13, "3 eV": 8.2, "5 eV": 1.9}, "plasmonic_quality_−ε1/ε2_at_633_nm": 0.7, "colour_CIELAB": {"L*": 83, "a*": 0, "b*": 1, "C*": 1}, "sunlight_absorbed_by_an_opaque_piece_percent": 32, "daylight_through_a_10_nm_film_percent": 32, "width_of_hyperbolic_range_eV": 0.0, "absorption_of_a_small_sphere_in_water_um2_per_um3": {"400 to 700 nm": 22, "700 to 1350 nm": 5.1}, "mean_interband_ε2_from_800_to_2500_nm": 40}, "structure": {"cell": {"a": 6.612, "c": 28.167}, "sites": [["Ba", "3a", 0, 0, 0], ["Ba", "6c", 0, 0, 0.1481], ["Mg", "3b", 0, 0, 0.5], ["Mg", "18h", 0.1626, 0.8374, 0.4056], ["Zn", "6c", 0, 0, 0.3315]], "relaxed_in": "r²SCAN", "starting_structure": "a calculated one from the Alexandria database"}, "ground_state": {"method": "r²SCAN", "program": "dft", "energy_above_hull_meV_per_atom": 25, "magnetic_order": "none"}, "notes_on_the_results": {"notes": ["The free electrons' plasma energy is 3.09 eV (3.1 across c and 3.0 along c). With the transitions between bands, the lowest plasmon lies at 9.23 eV, where the mean ε₁ rises through zero and ε₂, with the free electrons' part, is 0.29.", "The mean ε₂ of the transitions between bands is already over 1 at 0.3 eV, the lowest energy that is looked at, so no onset is given. A clear window, in which it stays under 1 just above the plasmon, is looked for only where the plasmon lies under 5 eV.", "At 633 nm, depending on the polarisation, it reflects 62% across c and 70% along c, a contrast of 8 points.", "The absorption of a small sphere of it in water has no strong, clear peak between 0.5 and 5 eV, but rises to 279 μm² per μm³ by 5 eV. The sphere's plasmon needs ε₁ near −3.5 and a small ε₂."]}, "run_times": {"this_property": ["r²SCAN single point with independent-particle optics (12 atoms, 196 k-points, 175 bands, k·p interpolation between the k-points): 2.0 min on 4 vCPUs (AMD EPYC)."]}}